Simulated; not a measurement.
{"formula": "PbTeO3", "space_group": "P4_1", "property": "surface energy and band edges", "of": {"face": "(1 0 1)", "terminations": ["1.5 Pb (out of 2 Pb), with O at 0.34 Å beneath it as cut", "0.5 Pb (out of 2 Pb), with Pb2O at 1.17 Å beneath it as cut"]}, "method": {"name": "r²SCAN on a slab", "program": "dft"}, "notes": ["The cut shares one plane's atoms unevenly between the two sides, and a face that ends in a whole plane can have very different values.", "The cut breaks 8.5 Pb–O (2.25 to 2.65 Å) bonds per nm², besides 4.3 Pb–O (2.69 to 2.73 Å) contacts, for the two new faces together.", "The slab's two sides differ, so its energy and stress are their means, and any pair of numbers is in the order of the terminations.", "The slab is bare and stoichiometric. A learned potential (PET-OMat) chose its cut.", "The values leave out spin–orbit coupling.", "The remaining notes are on the crystal's structure and ground state.", "The gap in r²SCAN is typically 20 to 30% too narrow, by our tests.", "With spin–orbit coupling a gap in r²SCAN is usually too narrow, so it needn't be nearer the real one than the gap without."], "caution": "Some of these results are doubtful; see the notes after them.", "structure": {"cell": {"a": 5.363, "c": 11.998}, "sites": [["Pb", "4a", 0.2442, 0.2441, 0], ["Te", "4a", 0.2497, 0.2562, 0.4913], ["O", "4a", 0.018, 0.6143, 0.3387], ["O", "4a", 0.0634, 0.8801, 0.9521], ["O", "4a", 0.1215, 0.4773, 0.5976]], "relaxed_in": "r²SCAN", "starting_structure": "a calculated one from the Materials Project", "slab": {"atoms": 200, "thickness_A": 24.5, "surface_cell": {"a": 10.73, "b": 13.14, "gamma": 90.0}}}, "values": {"mean_surface_energy_J_per_m2": null, "ionisation_energy_eV": null, "electron_affinity_eV": null}, "ground_state": {"method": "r²SCAN", "program": "dft", "energy_above_hull_meV_per_atom": 0, "magnetic_order": "none"}, "notes_on_the_results": {"notes": ["As cut, the slab has an electric field inside, from a polar cut or from charge that passes between its sides, and it wasn't relaxed. Another termination of this face needn't have one. Such a field tilts a slab's levels, and makes its energy depend on its thickness. So its figures are unreliable, and none is given as a value."], "on_the_method": {"known_error": "None applies, since it gives no value."}}, "run_times": {"this_property": ["The learned potential PET-OMat, first guess at the structure, which DFT may not use (20 atoms): 11 s on 4 vCPUs (AMD EPYC).", "The learned potential PET-OMat, screening and relaxations of candidate slabs, 6 runs: from 1.9 min (at most 128 atoms, 1 face) to 15 min (at most 128 atoms, 13 faces) on 16 vCPUs, summing to 33 min.", "r²SCAN relaxation in a fixed cell, 6 runs (6 k-points, cell with vacuum): from 26 s (40 atoms, 8 steps) to 3.4 min (100 atoms, 7 steps) on 16 vCPUs, summing to 9.2 min.", "r²SCAN single point, 20 runs: from 16 s (40 atoms, 8 k-points, cell with vacuum) to 8.7 min (100 atoms, 44 k-points, cell with vacuum) on 16 vCPUs, summing to 44 min.", "r²SCAN single point, 6 runs: from 21 s (20 atoms, 42 k-points) to 46 s (40 atoms, 6 k-points, cell with vacuum) on 4 vCPUs (AMD EPYC), summing to 2.8 min.", "r²SCAN single point (200 atoms, 30 k-points, cell with vacuum): 8.3 min on 32 vCPUs (AMD EPYC).", "r²SCAN single point with band energies, 3 runs (cell with vacuum): from 61 s (60 atoms, 8 k-points, bands at 18 k-points) to 2.6 min (100 atoms, 6 k-points, bands at 14 k-points) on 16 vCPUs, summing to 5.9 min.", "r²SCAN single point with band energies, 2 runs (20 atoms, bands at 1 k-point): 10 s (16 k-points) and 11 s (18 k-points) on 4 vCPUs (AMD EPYC).", "HSE06 single point with band energies (20 atoms, 16 k-points, bands at 3 k-points): 33 s on 16 vCPUs (AMD EPYC).", "HSE06 single point, 3 runs (cell with vacuum): from 83 s (40 atoms, 6 k-points) to 1.9 min (60 atoms, 4 k-points) on 16 vCPUs (AMD EPYC), summing to 5.0 min.", "Together these used 31 vCPU-hours.", "These runs were for 8 cuts of its faces together."]}}